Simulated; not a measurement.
{"formula": "CuHg2AlSe4", "space_group": "I-4", "property": "point defect", "of": {"defect": "Cu on Al's site"}, "method": {"name": "r²SCAN+rVV10 supercell at one k-point, searched from several starting structures in PBEsol, corrected for its size, and set against HSE06's band edges", "program": "VASP 6.6.1, with our DFT code for the band edges and the permittivity, and pydefect 0.10.1 for the correction", "known_error": "This sort of defect wasn't checked systematically, but donors' levels deeper than 0.1 eV were 0.4 eV from measured ones on average, and anion vacancies' 0.6 eV; formation energies were 0.5 eV off for Schottky and Frenkel pairs, nearly all in halides, and a like calculation of neutral oxygen vacancies was 0.8 eV off."}, "notes": ["Where Cu has a partly filled d or f shell, its levels are less sure, since r²SCAN misplaces such a shell.", "Each charge's spin was chosen at a k-point that splits degenerate levels, and in PBEsol unless another came close there, so a higher one may be the true one. Only the nearest neighbours are listed, so longer bonds may be left out.", "The remaining notes are on the crystal's structure and ground state.", "r²SCAN+rVV10 puts Cu's and Ag's filled d levels too high, so such a compound's gap is typically 0.6 to 1.1 eV too narrow, and can close."], "caution": "Some of these results are doubtful; see the notes after them.", "values": {"host_band_gap_eV": 0.87, "stable_charges": [0, -1], "further_charges_may_be_stable": true, "transition_levels": [{"charges": "0/-1", "above_valence_band_eV": null, "below_conduction_band_eV": null}], "formation_energy_with_fermi_level_at_valence_band_top_eV": {"0": null, "-1": 0.87, "-2": 1.84}, "formation_energy_with_fermi_level_in_mid_gap_eV": 0.43, "growth_for_these_energies": {"favours_the_defect": "most", "chemical_potentials_from_elements_at_0_K_eV": {"Cu": -0.13, "Al": -2.3}, "in_equilibrium_with": ["the phases into which the crystal would decompose, in its place", "solid CuAlSe₂ from the Materials Project", "solid Cu₂AlSe₃ from OQMD"]}, "opposite_growth": {"chemical_potentials_from_elements_at_0_K_eV": {"Cu": -0.1, "Al": -1.83}, "in_equilibrium_with": ["the phases into which the crystal would decompose, in its place", "elemental Hg", "solid HgSe from the Materials Project", "solid CuAlSe₂ from the Materials Project", "solid HgAl₂Se₄ from the Materials Project"], "adds_to_formation_energy_eV": 0.44}, "unpaired_electrons": {"0": 2, "-1": 1}}, "structure": {"cell": {"a": 5.887, "c": 11.466}, "sites": [["Cu", "2a", 0, 0, 0], ["Hg", "2b", 0, 0, 0.5], ["Hg", "2c", 0, 0.5, 0.25], ["Al", "2d", 0, 0.5, 0.75], ["Se", "8g", 0.21, 0.2506, 0.8758]], "relaxed_in": "r²SCAN+rVV10", "starting_structure": "a calculated one from the Alexandria database"}, "ground_state": {"method": "r²SCAN+rVV10", "program": "our DFT code", "energy_above_hull_meV_per_atom": 7, "magnetic_order": "none"}, "notes_on_the_results": {"notes": ["Charges from +2 to −4 were calculated, in a supercell of 48 atoms whose images lie 10.9 Å apart. There, at one mean-value k-point, away from Γ, VASP relaxed 21 defect structures with PBEsol, and then, with r²SCAN+rVV10, the best at each charge that the defect held. A relaxation stops, often at its first step in the second functional, once it is predicted to gain under 4 meV more in the first or 8 meV in the second, and that gain is counted. One that runs out of steps may have up to 50 meV left. The size correction (after Kumagai and Oba) uses a static permittivity of 16.1 to 18.8 by axis, from our DFT code's perturbation theory with r²SCAN. That functional gives this crystal a direct gap of only 0.18 eV, so the permittivity is a rough one, from a coarse k-mesh that avoids the points of high symmetry.", "Aligned by the mean electrostatic potential, HSE06's valence-band top lies 0.49 eV below r²SCAN+rVV10's, and its conduction-band bottom 0.23 eV above r²SCAN+rVV10's, whose gap is 0.16 eV with the supercell's settings. These values leave out spin–orbit coupling, which narrows the ground state's gap by 0.05 eV. Unless it is said below, a deep level stays put while those edges move, so its depth changes by that edge's shift.", "At a charge of 0 the hole has a wide orbital made of the band's own states, so that hole's energy is counted from the valence-band top, and moves with it from r²SCAN to HSE06. It isn't clear whether one of its orbitals shifts with a band edge from r²SCAN to HSE06, which leaves its acceptor level (between 0.11 and 0.60 eV above the valence-band top) unsettled.", "At a charge of −1, with one unpaired electron and 34% of the atoms' spin on three Cu, it has 4 Se at 2.37 Å, where Al had 4 Se at 2.40 Å. At a charge of 0, with two unpaired electrons and 51% of the atoms' spin on five Cu and one Se, it has 4 Se at 2.37 Å, where Al had 4 Se at 2.40 Å.", "These energies put the crystal 7 meV per atom above its competing phases of other formulas, which is within the functional's error, so it is taken as level with them, which narrows the chemical potentials' range or fixes them.", "The closed shell at a charge of −2 didn't come out stable, but may be, since in r²SCAN the size correction and the valence-band top's move to HSE06's come to over two thirds of its level's height.", "These numbers aren't settled, and are only for information. With the Fermi level at the valence-band top, the formation energy came out at 0.76 eV at a charge of 0. Counted from the valence-band top, the runs put the level (0/−1) at 0.11 eV.", "With the Fermi level at the valence-band top, the formation energy is 1.71 eV at a charge of +2 and 0.85 eV at +1. By these runs those charges are never stable, and in a larger cell the defect may not keep them.", "With the Fermi level less than 0.01 eV below the conduction-band bottom its energy is below zero, so it would form until it had pushed the Fermi level back."]}, "run_times": {"this_property": ["Our DFT code, r²SCAN single point, 2 runs (8 atoms): 8 s (4×4×4 k-mesh) and 17 s (200 k-points) on 4 vCPUs (AMD EPYC).", "Our DFT code, r²SCAN single point with band energies, 4 runs (8 atoms): from 13 s (128 k-points, bands at 3 k-points) to 29 s (128 k-points, bands at 97 k-points) on 4 vCPUs (AMD EPYC), summing to 69 s.", "Our DFT code, HSE06 single point with band energies, 2 runs (8 atoms, 75 k-points): 59 s (bands at 1 k-point) and 81 s (bands at 3 k-points) on 16 vCPUs (AMD EPYC).", "Our DFT code, HSE06 single point (8 atoms, 75 k-points): 58 s on 16 vCPUs (AMD EPYC).", "Our DFT code, r²SCAN DFPT permittivity and Born charges with their ground state (8 atoms, 4×4×4 k-mesh): 3.1 min on 16 vCPUs (AMD EPYC).", "Our DFT code, r²SCAN DFPT Γ-point phonons with their ground state (8 atoms, 4×4×4 k-mesh): 12 min on 16 vCPUs (AMD EPYC).", "pydefect, finite-size charge corrections, 21 runs: 2 to 3 s each on 4 vCPUs, summing to 47 s.", "Its runs, timed or not, include those on the perfect crystal, and any on an element, but not those behind its hull of competing phases."]}}